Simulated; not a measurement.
{"formula": "IrInSn3", "space_group": "Pmma", "property": "Bader charges", "method": {"name": "r²SCAN, with Bader's analysis of the density", "program": "our DFT code", "known_error": "In our tests on over 100 crystals, our DFT code's and VASP's mean charges of an element differed by 0.01 e in the median, and by about 0.3 e at most, in perchlorates, where our DFT code's match a calculation with all the electrons."}, "notes": ["A Bader charge is not an oxidation state: in a salt it's usually smaller, and in an alloy it also counts how the atoms share the space.", "Our own script averages the atoms' charges, and gives any maximum of the density on a bond between two like atoms of a non-metal or metalloid to those atoms.", "Electrons between the atoms, as in an electride, count as an atom's unless the density has a maximum there.", "The values leave out spin–orbit coupling.", "The remaining notes are on the crystal's structure and ground state.", "r²SCAN puts grey tin, the reference for Sn, about 0.1 eV per atom too far below white tin, the metal (against the real difference in Mehl et al., arXiv:2010.07168). So a metal's formation energy can be about 0.1 eV too high for each Sn atom, as our fit to measured intermetallics also finds, with a wide scatter. That changes its energy above the hull only where elemental Sn is a competing phase."], "structure": {"cell": {"a": 8.886, "b": 4.513, "c": 6.098}, "sites": [["Ir", "2e", 0.25, 0, 0.003], ["In", "2f", 0.25, 0.5, 0.7375], ["Sn", "2f", 0.25, 0.5, 0.2604], ["Sn", "4i", 0.0024, 0, 0.7399]], "relaxed_in": "r²SCAN", "starting_structure": "a calculated one from the Alexandria database"}, "values": {"mean_charges_e": {"Ir": -1.26, "In": 0.42, "Sn": 0.28}, "mean_basin_volumes_Å3": {"Ir": 23.7, "In": 22.7, "Sn": 25.3}}, "ground_state": {"method": "r²SCAN", "program": "our DFT code", "energy_above_hull_meV_per_atom": 116, "magnetic_order": "none"}, "notes_on_the_results": {"notes": ["The remaining notes are on the crystal's structure and ground state.", "Another structure of this formula, one from our own calculations in space group P3_121, lies 66 meV per atom below the crystal."]}, "run_times": {"this_property": ["Our DFT code, r²SCAN single point with Bader charges (10 atoms, 378 k-points): 72 s on 4 vCPUs (Intel Xeon)."]}}